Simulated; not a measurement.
{"formula": "Ba2Sr2Pd3", "space_group": "C2/m", "property": "magnetic ground state among collinear orders", "method": {"name": "r²SCAN", "program": "dft", "known_error": "On metals with no moment on V to Ni or in an f shell in our tests, it told rightly whether a magnet has a net moment or is an antiferromagnet in 4 of 7, gave moments to 7 of 18 that have no magnetic order, and made weak magnets' moments several times too large. Its competing phases and elements may have used any of our builds. Put on one zero, their energies agreed within 0.13 meV per atom in nine of ten, but about one magnetic run in fifty ended in another state."}, "caution": "Some of these results are doubtful; see the notes after them.", "structure": {"cell": {"a": 15.762, "b": 4.739, "c": 6.302, "beta": 95.85}, "sites": [["Ba", "4i", 0.3603, 0, 0.8842], ["Sr", "4i", 0.1124, 0, 0.6128], ["Pd", "2a", 0, 0, 0], ["Pd", "4i", 0.2666, 0, 0.3638]], "relaxed_in": "r²SCAN", "starting_structure": "a calculated one from the Alexandria database"}, "values": {"magnetic_order": "ferromagnetic", "kind_of_order_is_decided_in_this_method": false, "net_moment_μB_per_formula_unit": 0.27, "magnetisation_T": 0.014, "spin_polarisation_at_fermi_level_percent": -5, "list_of_orders": [{"order": "parallel spins", "energy_meV_per_magnetic_atom": -3.5}, {"order": "no moments", "energy_meV_per_magnetic_atom": 0}]}, "ground_state": {"method": "r²SCAN", "program": "dft", "energy_above_hull_meV_per_atom": 78}, "notes_on_the_results": {"notes": ["By their coarse meshes of k-points, the list's energies can be several meV off.", "The polarisation is averaged over about 0.1 eV, and is negative since it favours the minority spin.", "The magnetic order is undecided, since no order with opposed spins was tried. The values are for parallel spins. The moment lies between the atoms. DFT often gives a metal weak moments that the real one lacks, so this one's may not be real.", "This is the lowest state found from two collinear starts. The list's distances and energies, per Pd, are from rougher runs with fewer k-points, on the structure relaxed from parallel spins. With the full k-points, and relaxed only where that promised a gain, the best other state lies 3.3 meV per Pd higher. Most of the moment lies outside the spheres of the atoms that count as magnetic, so these energies aren't couplings between those atoms' spins."]}}